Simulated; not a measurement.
{"formula": "Ba2CuO2Se", "space_group": "P4/mmm", "property": "relaxed structure and formation energy", "method": {"name": "r²SCAN", "program": "dft", "known_error": "On oxides and halides in our tests, it missed measured formation enthalpies by 0.07 eV per atom and volumes by 1% on average. Its competing phases and elements may have used any of our builds. Put on one zero, their energies agreed within 0.13 meV per atom in nine of ten, but about one magnetic run in fifty ended in another state."}, "notes": ["A learned potential took the relaxation's first steps, and DFT finished it. No distortion of lower symmetry was looked for, except any that an order of spins or orbitals brings, so the crystal may be unstable against one.", "The hull is built from a list of measured and predicted phases of these elements, in the same method. Most of those were relaxed by a learned potential and then loosely by DFT, which in a few left the potential's cell as it was.", "In our tests the cohesive energies of 22 transition metals missed by 0.4 eV per atom on average, and a compound carries its elements' errors in proportion.", "The formation energy is relative to bcc Ba, fcc Cu, O₂ molecules and trigonal Se.", "Our list of phases has no other structure of this formula, so none was compared.", "The relaxed crystal is itself among the listed phases, one from the Materials Project.", "r²SCAN binds monovalent Cu in oxides too weakly against divalent Cu and the metal, by about 0.1 eV for each Cu atom in our test against measurement. So it makes Cu₂O unstable against CuO and Cu, though the real one is stable.", "Without a U, r²SCAN can turn an insulating oxide or halide with moments into a metal."], "caution": "Some of these results are doubtful; see the notes after them.", "structure": {"cell": {"a": 4.022, "c": 7.464}, "sites": [["Ba", "2g", 0, 0, 0.2479], ["Cu", "1c", 0.5, 0.5, 0], ["O", "2f", 0, 0.5, 0], ["Se", "1d", 0.5, 0.5, 0.5]], "relaxed_in": "r²SCAN", "before_relaxation": {"source": "a calculated one from the Materials Project", "space_group": "P4/mmm", "cell": {"a": 4.053, "c": 7.562}, "sites": [["Ba", "2g", 0, 0, 0.2488], ["Cu", "1c", 0.5, 0.5, 0], ["O", "2f", 0, 0.5, 0], ["Se", "1d", 0.5, 0.5, 0.5]]}}, "values": {"formation_energy_eV_per_atom": -2.026, "energy_above_hull_meV_per_atom": 18, "cohesive_energy_eV_per_atom": 4.72, "band_gap_eV": 0.0, "states_at_fermi_level_per_eV_per_atom": 0.14, "unenhanced_sommerfeld_coefficient_mJ_per_K2_per_mol_of_atoms": 0.34, "density_g_per_cm3": 6.18, "volume_Å3_per_atom": 20.12, "magnetic_order": "antiferromagnetic", "kind_of_order_is_decided_in_this_method": true, "net_moment_μB_per_formula_unit": 0.0, "dimensions_of_bonding": 3, "is_polar": false, "nearest_neighbours_Å": {"Cu–O": 2.01, "Ba–O": 2.73, "Ba–Se": 3.41}, "neighbours": {"Ba": "4 O at 2.73 Å, 4 Cu at 3.39 Å and 4 Se at 3.41 Å [distorted BaO₄Se₄ square antiprism]", "Cu": "4 O at 2.01 Å [CuO₄ square]", "O": "2 Cu at 2.01 Å (180° apart) and 4 Ba at 2.73 Å", "Se": "8 Ba at 3.41 Å"}, "shortest_distances_of_other_pairs_Å": {"Ba–Ba": 3.7}, "lowest_mixture_of_other_formulas": [{"formula": "Ba2CuO3", "space_group": "Immm", "share_of_atoms": 0.5, "formation_energy_eV_per_atom": -2.188, "structure_is_from": "the Materials Project"}, {"formula": "BaSe", "space_group": "Fm-3m", "share_of_atoms": 0.278, "formation_energy_eV_per_atom": -2.389, "structure_is_from": "the Materials Project"}, {"formula": "BaSeO3", "space_group": "P2_1/m", "share_of_atoms": 0.139, "formation_energy_eV_per_atom": -2.066, "structure_is_from": "the Materials Project"}, {"formula": "Cu", "share_of_atoms": 0.083}], "energy_above_that_mixture_meV_per_atom": 18}, "notes_on_the_results": {"notes": ["The states at the Fermi level are averaged over about 0.1 eV. Its bands overlap so little that this average may be what gives it most of them, so they and the Sommerfeld coefficient are only rough.", "Through its 4 O and 4 Se, Ba shares faces with 6 Ba, edges with 4 Ba and 4 Cu, and corners with 12 Ba. Through its 4 O, Cu shares edges with 8 Ba, and corners with 4 Cu (Cu–O–Cu 180°).", "Only some starts reach its moments, and DFT often gives such a metal moments that the real one lacks, so this one's may not be real.", "It has no gap, as the valence and conduction bands overlap, by at least 0.12 eV."]}, "run_times": {"relaxation_and_ground_state": ["The learned potential PET-MAD, first guess at the structure, which DFT may not use (6 atoms): 9 s on 4 vCPUs (AMD EPYC).", "r²SCAN single point, 15 runs: from 5 s (6 atoms, 392 k-points, light settings) to 30 s (12 atoms, 250 k-points, spin-polarised, light settings) on 4 vCPUs, summing to 2.8 min.", "r²SCAN single point (12 atoms, 192 k-points, spin-polarised, light settings): 11 s on 16 vCPUs (AMD EPYC).", "r²SCAN relaxation, 5 runs (spin-polarised, 5 steps): from 19 s to 54 s (both of those: 6 atoms, 300 k-points) on 4 vCPUs (Intel Xeon), summing to 2.8 min.", "r²SCAN single point with band energies, 3 runs (12 atoms, 360 k-points, spin-polarised): from 39 s (bands at 11 k-points) to 1.9 min (bands at 100 k-points) on 4 vCPUs, summing to 3.3 min.", "Together these used 39 vCPU-minutes."]}}